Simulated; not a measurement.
{"formula": "Zr2SeS3", "space_group": "C2/m", "property": "self-trapping of a carrier as a small polaron", "of": {"carrier": "electron"}, "method": {"name": "r²SCAN+rVV10 supercell at one k-point, searched from several distortions in PBEsol, with the carrier's self-interaction avoided by taking its energy from an orbital of the distorted, neutral cell and its forces from a run with a twentieth of it", "program": "VASP 6.6.1, with our DFT code for the permittivities", "known_error": "In 34 cases in oxides and halides, of which only three were free holes, it agreed with measurement on whether a carrier traps itself."}, "notes": ["A starting distortion around a single atom was calculated for Zr, and for no other element.", "Only a few of the crystal's bonds and sites were distorted, so a trap elsewhere isn't ruled out."], "caution": "The crystal's structure or ground state is in some doubt; see the notes after the results.", "structure": {"cell": {"a": 16.075, "b": 3.707, "c": 12.832, "beta": 130.54}, "sites": [["Zr", "4i", 0.2457, 0, 0.1206], ["Zr", "4i", 0.2528, 0, 0.626], ["Se", "4i", 0.1209, 0, 0.6865], ["S", "4i", 0.1314, 0, 0.1949], ["S", "4i", 0.3677, 0, 0.0549], ["S", "4i", 0.3662, 0, 0.5518]], "relaxed_in": "r²SCAN+rVV10", "starting_structure": "a calculated one from the Alexandria database"}, "values": {"trapping_energy_eV": 0.0}, "ground_state": {"method": "r²SCAN+rVV10", "program": "our DFT code", "energy_above_hull_meV_per_atom": 10, "magnetic_order": "none"}, "notes_on_the_results": {"notes": ["The supercell has 48 atoms, and its images lie 9.8 Å apart. In that cell, at one mean-value k-point, away from Γ, VASP relaxed three starting distortions with PBEsol, in which none bound the electron, and then the likeliest of them with r²SCAN+rVV10. In r²SCAN+rVV10, at that k-point, the undistorted cell's lowest empty orbital is 82% on Zr and 14% on S, counting only what lies within spheres about the atoms, which would miss much of it if it is s-like.", "No self-trapped electron was found. From the likeliest starting structure it spread too far to count as localised in both functionals, even when the forces that it exerts on the atoms were artificially increased. So the trapping energy is given as 0. A large polaron, wider than the cell, isn't ruled out.", "The remaining notes are on the crystal's structure and ground state.", "At its size, the gap in r²SCAN+rVV10 is typically 20 to 40% too narrow, by our tests, and can be under half the real one."]}, "run_times": {"this_property": ["Our DFT code, r²SCAN single point, 2 runs (12 atoms): 14 s (36 k-points) and 24 s (135 k-points) on 4 vCPUs (AMD EPYC).", "Our DFT code, r²SCAN single point with band energies, 2 runs (12 atoms, 80 k-points): 9 s (bands at 69 k-points) and 15 s (bands at 157 k-points) on 16 vCPUs (AMD EPYC).", "Our DFT code, r²SCAN DFPT Γ-point phonons, permittivity and Born charges with their ground state (12 atoms, 80 k-points, 320-point k-mesh for the density and further k-points of its own for the field's response): 2.5 min on 16 vCPUs (AMD EPYC)."]}}